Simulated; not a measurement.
{"material": "amorphous Sc₀.₇Si₀.₃O₁.₆₅ on 4H-SiC", "family": "amorphous insulators on GaN and silicon carbide", "design": {"channel": "4H-SiC", "host": "Sc", "guest": "Si", "share": 0.3, "nitrogen": 0}, "what": "one cell of amorphous Sc₀.₇Si₀.₃O₁.₆₅", "formula": "Sc28O66Si12", "method": "Quenched from the melt with the learned potential PET-MAD, which also gave the vibrations, and relaxed with its cell in r²SCAN (our DFT code). The gap with vibrations is from one snapshot, so its difference from the gap at rest is noisy. A gap is at Γ. It passes over one filled level for every 20 anions, and up to as many empty ones that are spread over fewer than ten atoms. The number of empty levels that are passed over is 0 in r²SCAN, 0 in HSE06, and in dielectric-dependent PBE0 0 at rest and 1 in the snapshot. So those four gaps may not all end on the same level. With no empty level passed over in each, and the same filled ones, the gaps would be 4.55, 5.84, 6.91 and 6.60 eV. Our DFT code is version 0.2.0, and VASP is version 6.6.1, in our patched build r10. PET-MAD gives forces in two ways, as the gradient of its energy and by a quicker direct prediction, which needn't agree with it. This cell was quenched with the gradient, and the glasses in the method's own check against measurements with the direct forces. The optical permittivity is from r²SCAN in VASP.", "check_against_measurements": {"summary": "Barriers for holes were compared with 18 photoemission values from three groups, mostly of simple oxides on GaN. A change of insulator within one group's values was 0.63 eV off, against 1.03 eV for predicting no change, but among the metal oxides alone it was hardly better than predicting no change. Barriers for electrons failed the same check (1.6 eV off, no better than no change), and oxynitrides, the interface's own dipole and the other properties are unchecked.", "properties": {"barrier for holes": {"bar": "missed, with an error in a change of 0.63 eV, where 0.5 was allowed and predicting no change gives 1.03", "least_change_taken_as_resolved": "0.65 eV"}}, "failed": {"barrier for electrons": "an error in a change of 1.63 eV, against a bar of 0.50 and 1.60 for predicting no change"}}, "known_limit": "Against 12 measured cases on GaN and SiC, ten of this method's conduction edges were within about 0.8 eV, as often high as low. MgO's was about 3 eV too low, and that of an oxide of Al and Ti 1.5 eV too high. So a change in the barrier for electrons between insulators was no better than predicting none.", "caveats": ["By our own rule, a cell is partly crystallised if its cations' strongest Bragg peak is over half a perfect crystal's. Glassy ones have 0.15 to 0.4 of it, and some lie between.", "The hybrid's gaps of these glasses can miss those of real films by about 2 eV either way. Silica's is 9.9 eV against a measured 8.9 (Afanas'ev and Stesmans, 2000), and MgO's barriers on GaN are 2.3 eV for holes and 0.1 for electrons, against a measured 1.2 and 2.8 (Supardan and colleagues, 2019)."], "quench_ps": 14.1, "partly_crystallised": false, "density_g_cm3": 3.372, "optical_permittivity_zz": 3.588, "gap_ev": {"r2scan": 4.555, "hse06": 5.839, "dielectric_dependent_pbe0": 6.912, "dielectric_dependent_pbe0_with_vibrations": 6.678}, "cations": {"Sc": {"anions_around": 6.0, "median_bond_angstrom": 2.12}, "Si": {"anions_around": 4.083, "median_bond_angstrom": 1.627}}, "largest_force_left_ev_angstrom": 0.043, "structure_from_learned_potential": {"lattice_angstrom": [[10.953, 0.0, 0.0], [0.0, 10.953, 0.0], [0.0, 0.0, 10.953]], "sites_fractional": [["O", 0.2116, 0.9813, 0.9873], ["Si", 0.6721, 0.8974, 0.493], ["O", 0.0822, 0.6601, 0.1715], ["O", 0.3388, 0.902, 0.4804], ["Sc", 0.6466, 0.935, 0.9301], ["Sc", 0.0643, 0.6907, 0.7234], ["Sc", 0.3135, 0.5647, 0.6644], ["Sc", 0.6159, 0.9874, 0.2076], ["Sc", 0.8104, 0.4141, 0.3587], ["Sc", 0.919, 0.9723, 0.3969], ["O", 0.4693, 0.9751, 0.9961], ["O", 0.2645, 0.605, 0.3531], ["O", 0.9721, 0.5038, 0.3078], ["O", 0.5089, 0.653, 0.3257], ["O", 0.5557, 0.5045, 0.158], ["O", 0.4364, 0.5823, 0.8182], ["O", 0.5045, 0.1888, 0.8303], ["Sc", 0.8717, 0.7733, 0.0257], ["O", 0.0038, 0.8778, 0.1282], ["O", 0.7902, 0.0409, 0.2682], ["O", 0.8071, 0.3651, 0.5305], ["O", 0.969, 0.101, 0.0405], ["O", 0.4402, 0.393, 0.6504], ["Sc", 0.37, 0.093, 0.9057], ["O", 0.8707, 0.4687, 0.7477], ["O", 0.5624, 0.2153, 0.512], ["O", 0.0667, 0.0682, 0.3253], ["O", 0.2805, 0.5173, 0.1132], ["O", 0.9136, 0.2536, 0.3107], ["O", 0.3442, 0.2461, 0.4838], ["O", 0.2213, 0.8526, 0.223], ["O", 0.2473, 0.7647, 0.9434], ["Sc", 0.7882, 0.6491, 0.7815], ["Si", 0.0547, 0.217, 0.3117], ["Si", 0.2109, 0.2915, 0.5345], ["Si", 0.5255, 0.6839, 0.8851], ["O", 0.6178, 0.3703, 0.9697], ["O", 0.0463, 0.6194, 0.5453], ["O", 0.0651, 0.8708, 0.8043], ["Si", 0.1974, 0.8823, 0.8701], ["O", 0.3285, 0.3267, 0.2418], ["Sc", 0.3635, 0.7638, 0.3666], ["Si", 0.7609, 0.4136, 0.6609], ["O", 0.54, 0.2604, 0.1657], ["O", 0.4595, 0.6988, 0.0214], ["O", 0.7182, 0.0552, 0.8075], ["O", 0.9829, 0.98, 0.5723], ["Sc", 0.5841, 0.6061, 0.4946], ["Sc", 0.4849, 0.3786, 0.8311], ["O", 0.7557, 0.5831, 0.4133], ["Si", 0.9839, 0.1854, 0.9165], ["Sc", 0.3576, 0.8549, 0.0795], ["Sc", 0.2886, 0.5773, 0.9478], ["O", 0.6755, 0.5383, 0.6539], ["O", 0.0263, 0.4567, 0.0692], ["Sc", 0.1246, 0.5198, 0.4231], ["Si", 0.0824, 0.7958, 0.227], ["O", 0.4235, 0.0884, 0.2677], ["Sc", 0.216, 0.3466, 0.0676], ["O", 0.4117, 0.6629, 0.5523], ["O", 0.1506, 0.5418, 0.8146], ["Sc", 0.1105, 0.0365, 0.6804], ["Si", 0.9754, 0.5563, 0.1656], ["O", 0.7366, 0.997, 0.5836], ["O", 0.3322, 0.3897, 0.9191], ["O", 0.587, 0.9704, 0.396], ["Sc", 0.9977, 0.4566, 0.8848], ["Sc", 0.6146, 0.125, 0.6653], ["O", 0.1197, 0.3035, 0.4147], ["O", 0.7973, 0.8407, 0.8696], ["Sc", 0.1142, 0.0393, 0.1336], ["O", 0.7869, 0.8401, 0.418], ["O", 0.8478, 0.6255, 0.1349], ["Sc", 0.5927, 0.6934, 0.1635], ["Sc", 0.8279, 0.1729, 0.1548], ["Si", 0.4034, 0.2108, 0.19], ["Sc", 0.3952, 0.4998, 0.2657], ["Sc", 0.8591, 0.9446, 0.7235], ["Sc", 0.8904, 0.6941, 0.4728], ["O", 0.5265, 0.8123, 0.8126], ["O", 0.6857, 0.3045, 0.7305], ["O", 0.4778, 0.842, 0.2141], ["O", 0.4813, 0.013, 0.6313], ["Sc", 0.4097, 0.8378, 0.6452], ["O", 0.9405, 0.6454, 0.8904], ["O", 0.5003, 0.4356, 0.4235], ["Sc", 0.4338, 0.0583, 0.4568], ["O", 0.2781, 0.9679, 0.7738], ["O", 0.8671, 0.2766, 0.9309], ["O", 0.0998, 0.2777, 0.9163], ["O", 0.2155, 0.4352, 0.5659], ["Sc", 0.6971, 0.2149, 0.9023], ["O", 0.6952, 0.842, 0.0973], ["O", 0.2431, 0.734, 0.6959], ["O", 0.6593, 0.6338, 0.914], ["O", 0.5991, 0.7891, 0.5591], ["Si", 0.4695, 0.329, 0.5194], ["O", 0.8783, 0.7528, 0.6541], ["O", 0.7478, 0.3533, 0.1827], ["Si", 0.617, 0.3782, 0.1172], ["O", 0.6896, 0.0949, 0.0505], ["O", 0.3275, 0.1814, 0.0642], ["O", 0.168, 0.1959, 0.632], ["O", 0.0126, 0.8047, 0.3577], ["O", 0.1165, 0.2285, 0.1791], ["O", 0.9785, 0.0961, 0.7973]]}, "structure_after_r2scan": {"lattice_angstrom": [[10.948, 0.009, 0.024], [0.009, 10.954, -0.19], [0.024, -0.19, 10.893]], "sites_fractional": [["O", 0.2181, 0.9771, 0.9784], ["Si", 0.6717, 0.8945, 0.4891], ["O", 0.0862, 0.6623, 0.1689], ["O", 0.3367, 0.9027, 0.4845], ["Sc", 0.6478, 0.9369, 0.9298], ["Sc", 0.0545, 0.6869, 0.7275], ["Sc", 0.3141, 0.5607, 0.6746], ["Sc", 0.6077, 0.991, 0.2077], ["Sc", 0.8131, 0.4163, 0.3571], ["Sc", 0.9104, 0.975, 0.4017], ["O", 0.4728, 0.9757, 0.9995], ["O", 0.2653, 0.6082, 0.357], ["O", 0.9744, 0.5131, 0.3105], ["O", 0.5062, 0.6598, 0.3328], ["O", 0.5585, 0.5109, 0.1619], ["O", 0.4366, 0.577, 0.8246], ["O", 0.5078, 0.1865, 0.8293], ["Sc", 0.8649, 0.7709, 0.0258], ["O", 0.9982, 0.8757, 0.1248], ["O", 0.78, 0.0469, 0.273], ["O", 0.8077, 0.3611, 0.5262], ["O", 0.9633, 0.1029, 0.037], ["O", 0.4378, 0.3935, 0.6527], ["Sc", 0.3718, 0.088, 0.9054], ["O", 0.8732, 0.4698, 0.7424], ["O", 0.5616, 0.2152, 0.511], ["O", 0.0548, 0.0655, 0.3205], ["O", 0.2831, 0.5132, 0.1191], ["O", 0.9179, 0.2603, 0.302], ["O", 0.3437, 0.2448, 0.4841], ["O", 0.2164, 0.8597, 0.221], ["O", 0.243, 0.7605, 0.9514], ["Sc", 0.7834, 0.6488, 0.7788], ["Si", 0.0556, 0.2132, 0.3072], ["Si", 0.209, 0.2896, 0.5347], ["Si", 0.5245, 0.6819, 0.8896], ["O", 0.6166, 0.3712, 0.971], ["O", 0.0528, 0.6258, 0.5465], ["O", 0.0671, 0.8692, 0.7976], ["Si", 0.2101, 0.8585, 0.8448], ["O", 0.3267, 0.328, 0.2492], ["Sc", 0.3574, 0.7719, 0.3585], ["Si", 0.7615, 0.4116, 0.6584], ["O", 0.5416, 0.2699, 0.1721], ["O", 0.4563, 0.6985, 0.0252], ["O", 0.7197, 0.0526, 0.8038], ["O", 0.986, 0.9738, 0.5723], ["Sc", 0.5816, 0.6077, 0.4983], ["Sc", 0.4828, 0.3736, 0.833], ["O", 0.7555, 0.5822, 0.4176], ["Si", 0.9833, 0.1857, 0.9148], ["Sc", 0.3524, 0.8596, 0.075], ["Sc", 0.2874, 0.5758, 0.9563], ["O", 0.6738, 0.5351, 0.6553], ["O", 0.0286, 0.4567, 0.0689], ["Sc", 0.1288, 0.5194, 0.4244], ["Si", 0.0789, 0.7998, 0.2245], ["O", 0.4308, 0.0932, 0.2672], ["Sc", 0.2173, 0.3427, 0.0673], ["O", 0.4106, 0.6612, 0.569], ["O", 0.1498, 0.5421, 0.813], ["Sc", 0.1139, 0.0333, 0.6799], ["Si", 0.9784, 0.5597, 0.1666], ["O", 0.7443, 0.9982, 0.5731], ["O", 0.328, 0.3887, 0.9179], ["O", 0.5823, 0.9627, 0.395], ["Sc", 0.9969, 0.4544, 0.8829], ["Sc", 0.6217, 0.1263, 0.6606], ["O", 0.119, 0.2995, 0.4145], ["O", 0.7971, 0.8401, 0.8682], ["Sc", 0.1103, 0.0323, 0.1205], ["O", 0.7842, 0.8342, 0.4097], ["O", 0.8508, 0.627, 0.1366], ["Sc", 0.5877, 0.6995, 0.1672], ["Sc", 0.823, 0.1714, 0.1578], ["Si", 0.4064, 0.2153, 0.1928], ["Sc", 0.3967, 0.5008, 0.2697], ["Sc", 0.8624, 0.9422, 0.7228], ["Sc", 0.8938, 0.6945, 0.4674], ["O", 0.525, 0.8076, 0.8162], ["O", 0.688, 0.3043, 0.7293], ["O", 0.4696, 0.8443, 0.2146], ["O", 0.4891, 0.0129, 0.6287], ["Sc", 0.4158, 0.8406, 0.6477], ["O", 0.9377, 0.6445, 0.888], ["O", 0.4993, 0.4362, 0.4268], ["Sc", 0.4332, 0.0582, 0.4589], ["O", 0.2861, 0.9667, 0.767], ["O", 0.8693, 0.2814, 0.9228], ["O", 0.1024, 0.2728, 0.9168], ["O", 0.2155, 0.4345, 0.5674], ["Sc", 0.6984, 0.2154, 0.9009], ["O", 0.6904, 0.8441, 0.0984], ["O", 0.2472, 0.7469, 0.7247], ["O", 0.6603, 0.6367, 0.9186], ["O", 0.6019, 0.7908, 0.5625], ["Si", 0.4686, 0.3291, 0.5194], ["O", 0.8755, 0.7497, 0.6525], ["O", 0.7504, 0.357, 0.1805], ["Si", 0.6187, 0.3833, 0.1191], ["O", 0.6881, 0.0977, 0.0478], ["O", 0.3373, 0.1861, 0.0624], ["O", 0.1662, 0.1947, 0.6305], ["O", 0.0101, 0.8084, 0.3559], ["O", 0.1252, 0.2183, 0.1772], ["O", 0.978, 0.0938, 0.7943]]}, "run_times": ["r²SCAN and HSE06 on the channel's crystal in our DFT code (8 atoms): 8 s on 16 vCPUs (Intel Xeon).", "melt and quench of the insulator on the channel with PET-MAD, 10 runs (286 atoms): 1,022 to 4,413 s each on 16 vCPUs (AMD EPYC, Intel Xeon).", "r²SCAN relaxation of the stack in our DFT code, 10 runs (382 atoms): 162 to 397 s each on 16 vCPUs (AMD EPYC, Intel Xeon).", "melt, quench and vibrations of the glass with PET-MAD, on its energy's gradient, 6 runs (106 atoms): 4,862 to 5,026 s each on 4 vCPUs (AMD EPYC).", "r²SCAN relaxation of the glass in our DFT code, 6 runs (106 atoms): 108 to 220 s each on 16 vCPUs (AMD EPYC, Intel Xeon).", "levels of the glass in our DFT code, once with HSE06 and twice with dielectric-dependent PBE0, 6 runs (106 atoms): 182 to 493 s each on 16 vCPUs (AMD EPYC, Intel Xeon)."]}